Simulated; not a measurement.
{"formula": "Sr2Rh2Ir", "space_group": "Immm", "property": "magnetic ground state among collinear orders", "method": {"name": "r²SCAN", "program": "dft", "known_error": "On metals with no moment on V to Ni or in an f shell in our tests, it told rightly whether a magnet has a net moment or is an antiferromagnet in 4 of 7, gave moments to 7 of 18 that have no magnetic order, and made weak magnets' moments several times too large. Its competing phases and elements may have used any of our builds. Put on one zero, their energies agreed within 0.13 meV per atom in nine of ten, but about one magnetic run in fifty ended in another state."}, "notes": ["The moments are spins alone, and a site's is that within a sphere whose radius is about 0.4 of its atom's shortest bond.", "The values with spin–orbit coupling rest on a further run, with no atom moved and the spins started along c. All the others leave it out.", "The magnetic orders were compared without spin–orbit coupling, which is strong on Rh, and can change which is lowest.", "r²SCAN can give a metal moments that are too large, or that the real one lacks, and can choose the wrong order."], "caution": "Some of these results are doubtful; see the notes after them.", "structure": {"cell": {"a": 4.506, "b": 5.189, "c": 9.582}, "sites": [["Sr", "4i", 0, 0, 0.3039], ["Rh", "4g", 0, 0.2569, 0], ["Ir", "2b", 0, 0.5, 0.5]], "relaxed_in": "r²SCAN", "starting_structure": "a calculated one from the Alexandria database"}, "values": {"magnetic_order": "antiferromagnetic", "kind_of_order_is_decided_in_this_method": false, "net_moment_μB_per_formula_unit": 0.0, "site_moments_μB": {"Rh": [0.53, -0.53], "Ir": [0.47, -0.47]}, "with_spin_orbit": {"sizes_of_spin_moments_μB": {"Rh": 0.52, "Ir": 0.47}}, "without_it_on_the_same_k_points": {"sizes_of_spin_moments_μB": {"Rh": 0.54, "Ir": 0.48}}, "list_of_orders": [{"order": "the ground state's order (spins opposed in none of the Ir–Rh pairs at 2.61 Å, none of the Rh–Rh pairs at 2.69 Å, none of the Ir–Ir pairs at 4.49 Å, all of the Ir–Rh pairs at 4.97 Å and none of the Ir–Ir pairs at 5.20 Å)", "energy_meV_per_magnetic_atom": -2.6}, {"order": "parallel spins", "energy_meV_per_magnetic_atom": 0}, {"order": "spins opposed in half of the Ir–Rh pairs at 2.61 Å, none of the Rh–Rh pairs at 2.69 Å, all of the Ir–Ir pairs at 4.49 Å, half of the Ir–Rh pairs at 4.97 Å and none of the Ir–Ir pairs at 5.20 Å (0.4 μB on Rh and 0.3 μB on Ir)", "energy_meV_per_magnetic_atom": 28}]}, "ground_state": {"method": "r²SCAN", "program": "dft", "energy_above_hull_meV_per_atom": 37}, "notes_on_the_results": {"notes": ["By their coarse meshes of k-points, the list's energies can be several meV off.", "The magnetic order is undecided, since the lowest states are too close to rank with confidence. One of them has a net moment of 1.4 μB per formula unit, and the values are for another. Spins are parallel out to 4.51 Å, and opposed in all of the Ir–Rh pairs at 4.95 Å and in none of the Rh–Rh pairs at 5.16 Å. The spins form alternating (001) layers, 4.8 Å apart.", "This is the lowest state found from 12 collinear starts. The list's distances and energies, per Rh or Ir atom, are from rougher runs with fewer k-points, on the structure relaxed from parallel spins. With the two compared states relaxed and with the full k-points, this state lies 3.3 meV per Rh or Ir atom below parallel spins. The list leaves out further states, from +38 up."]}}